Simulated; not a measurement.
{"formula": "C12H13NO4", "space_group": "P-1", "property": "refractive index and optical absorption", "method": {"name": "r²SCAN+rVV10 by independent particles, moved to HSE06's gap, without excitons, local fields, phonons or spin–orbit coupling", "program": "dft", "known_error": "In our tests on three crystals of molecules or rare-gas atoms the refractive index was 6 to 9% too high, partly because their relaxed cells are denser than the measured ones."}, "notes": ["Local fields, which are strong in a molecule or a molecular ion, would lower the index most along its bonds, and can halve the birefringence, though they hardly changed a carbonate's.", "The onsets rest on HSE06's gap, which is too narrow in such crystals, and leave out excitons, which lower a real edge and so take back much of that error, or reverse it. In our two tests, that gap lay 0.3 and 0.4 eV above the measured edge of absorption.", "Coordinates of k are in the reciprocal axes of the conventional cell.", "The remaining notes are on the crystal's structure and ground state.", "In a crystal of molecules, the gap in r²SCAN+rVV10 was typically 35 to 45% narrower than by G₀W₀ in our tests."], "caution": "The crystal's structure or ground state is in some doubt; see the notes after the results.", "structure": {"cell": {"a": 4.931, "b": 9.747, "c": 11.642, "alpha": 83.17, "beta": 75.67, "gamma": 92}, "sites": [["C", "2i", 0.0158, 0.0725, 0.1783], ["C", "2i", 0.0446, 0.0578, 0.7517], ["C", "2i", 0.0751, 0.916, 0.3466], ["C", "2i", 0.1537, 0.7259, 0.4912], ["C", "2i", 0.1358, 0.5441, 0.6449], ["C", "2i", 0.1917, 0.1721, 0.2031], ["C", "2i", 0.1856, 0.6372, 1.0102], ["C", "2i", 0.2118, 0.166, 0.782], ["C", "2i", 0.2543, 1.0166, 0.3703], ["C", "2i", 0.3127, 0.1433, 0.2989], ["C", "2i", 0.3748, 0.1533, 0.8592], ["C", "2i", 0.4803, 0.7229, 0.1195], ["H", "2i", -0.0238, 0.4672, 0.6992], ["H", "2i", 0.0745, 0.6797, 0.9458], ["H", "2i", 0.0735, 0.9074, 0.8978], ["H", "2i", 0.0369, 0.5831, 0.0893], ["H", "2i", 0.2069, 0.2445, 0.5581], ["H", "2i", 0.2391, 0.2721, 0.1484], ["H", "2i", 0.2037, 0.2703, 0.7388], ["H", "2i", 0.208, 0.6113, 0.7013], ["H", "2i", 0.3144, 0.4954, 0.594], ["H", "2i", 0.3443, 0.9956, 0.4457], ["H", "2i", 0.3365, 0.5665, 0.9697], ["H", "2i", 0.4097, 0.0549, 0.9056], ["H", "2i", 0.4488, 0.2207, 0.3201], ["O", "2i", -0.0033, 0.6217, 0.5664], ["O", "2i", 0.3263, 0.754, 0.0401], ["O", "2i", 0.3992, 0.7555, 0.487], ["O", "2i", 0.4919, 0.6043, 0.1649], ["N", "2i", 0.0012, 0.2101, 0.5783]], "relaxed_in": "r²SCAN+rVV10", "starting_structure": "a measured one from the Crystallography Open Database"}, "values": {"refractive_index_at_long_wavelengths": 1.79, "electronic_permittivity": 3.2, "refractive_index_at_589_nm": 1.87, "refractive_index_at_589_nm_by_polarisation": {"at 51° from a": 1.51, "at 36° from b": 1.88, "at 39° from a": 2.17}, "birefringence_at_long_wavelengths": 0.51, "birefringence_at_589_nm": 0.658, "abbe_number": 10, "onset_of_direct_absorption_at_1_per_μm_eV": 3.47, "onset_above_band_gap_eV": 0.36, "onset_of_direct_absorption_at_10_per_μm_eV": 3.49, "direct_absorption_at_589_nm_per_μm": 0, "efficiency_of_an_ideal_solar_cell_0.5_μm_thick_by_direct_absorption_percent": 1.2}, "ground_state": {"method": "r²SCAN+rVV10", "program": "dft", "energy_above_hull_meV_per_atom": 201, "magnetic_order": "none"}, "notes_on_the_results": {"notes": ["Every transition is moved up by 0.73 eV, which makes the least direct gap 3.47 eV, as in HSE06. The band gap in HSE06 is 3.11 eV, and without phonons nothing is absorbed between the two.", "The transition across r²SCAN+rVV10's least direct gap, at the zone-boundary point k = (0, 0.5, 0), is forbidden or nearly so: its Kane energy 2|p|²/m is under 0.01 eV. The first transition at that point whose mean Kane energy is 1 eV or more lies 0.89 eV higher. But absorption is strong just above that gap, so the transition across the least direct gap doesn't describe the edge.", "Some polarisation reaches 1 per μm at 3.47 eV, and at 3.59 eV all of them do, a spread of 0.12 eV. The first polarisation lies at 40° from a and the last at 30° from b, 90° apart.", "Up to 10 eV, the mean ε₂, smoothed by 0.1 eV, has 7 peaks, of which the lowest in energy and the most prominent are 4.9 at 3.6 eV, 3.2 at 4.2 eV, 2.5 at 5.2 eV and 2.1 at 5.7 eV.", "Sunlight (AM1.5G) offers 1.3 mA/cm² above the band gap of 3.11 eV, of which a film 500 nm thick on a mirror, with no reflection at its front, absorbs 0.5 by direct transitions. With only the radiative loss of a perfect absorber with that gap, a film's efficiency would be 1.2%. With so indirect a gap a real film also absorbs with a phonon's help, as silicon does, and could be far more efficient.", "The remaining notes are on the crystal's structure and ground state.", "The crystal's relaxation moved far from the starting structure.", "Its volume ends 11% smaller and its cell's b ends 6% shorter than in the measured structure from which it began. The calculation leaves out thermal and zero-point expansion."]}, "run_times": {"this_property": ["HSE06 single point with band energies (60 atoms, 20 k-points, bands at 7 k-points): 41 s on 32 vCPUs (Intel Xeon).", "r²SCAN+rVV10 single point with independent-particle optics (60 atoms, 36 k-points, 18-point k-mesh for the optics, 227 bands, k·p interpolation between the k-points): 36 s on 16 vCPUs (Intel Xeon).", "r²SCAN+rVV10 single point with independent-particle optics (60 atoms, 36 k-points, 1 k-point for the optics, 82 empty bands): 31 s on 16 vCPUs (Intel Xeon).", "Together these used 40 vCPU-minutes."]}}